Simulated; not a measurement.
{"formula": "Pd8Ga2Bi", "space_group": "C2/m", "property": "Bader charges", "method": {"name": "r²SCAN, with Bader's analysis of the density", "program": "our DFT code", "known_error": "In our tests on over 100 crystals, our DFT code's and VASP's mean charges of an element differed by 0.01 e in the median, and by about 0.3 e at most, in perchlorates, where our DFT code's match a calculation with all the electrons."}, "notes": ["A Bader charge is not an oxidation state: in a salt it's usually smaller, and in an alloy it also counts how the atoms share the space.", "Our own script averages the atoms' charges, and gives any maximum of the density on a bond between two like atoms of a non-metal or metalloid to those atoms.", "Electrons between the atoms, as in an electride, count as an atom's unless the density has a maximum there.", "The values leave out spin–orbit coupling."], "values": {"mean_charges_e": {"Pd": -0.25, "Ga": 0.69, "Bi": 0.58}, "mean_basin_volumes_Å3": {"Pd": 16.5, "Ga": 11.2, "Bi": 19.8}}, "structure": {"cell": {"a": 14.389, "b": 3.993, "c": 6.454, "beta": 109.81}, "sites": [["Pd", "4i", 0.0992, 0, 0.4805], ["Pd", "4i", 0.178, 0, 0.9377], ["Pd", "4i", 0.3221, 0, 0.7292], ["Pd", "4i", 0.4647, 0, 0.2679], ["Ga", "4i", 0.2974, 0, 0.3225], ["Bi", "2a", 0, 0, 0]], "relaxed_in": "r²SCAN", "starting_structure": "a calculated one from the Alexandria database"}, "ground_state": {"method": "r²SCAN", "program": "our DFT code", "energy_above_hull_meV_per_atom": 20, "magnetic_order": "none"}, "run_times": {"this_property": ["Our DFT code, r²SCAN single point with Bader charges (11 atoms, 540 k-points): 21 s on 16 vCPUs (AMD EPYC)."]}}